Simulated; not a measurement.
{"formula": "Ba2Mg3AlGe4", "space_group": "P-4m2", "property": "plasma frequency and Fermi velocity", "method": {"name": "r²SCAN", "program": "The DFT code and BoltzTraP2 26.3.1", "known_error": "In our tests on 28 metals, its plasma frequencies missed the measured ones by 13% in the median and were mostly too high, most of all in the magnets Fe and FeSn, at 1.7 and 2.6 times the measured."}, "notes": ["BoltzTraP2 interpolated the bands from 544 irreducible k-points. The sums over the Fermi surface are at 300 K, without spin–orbit coupling. The plasma frequency is Drude's, unscreened. All electrons are taken to have one mean free path λ, which isn't calculated. Correlations that make electrons heavier are left out."], "structure": {"cell": {"a": 4.678, "c": 11.046}, "sites": [["Ba", "2g", 0, 0.5, 0.2572], ["Mg", "1a", 0, 0, 0], ["Mg", "2g", 0, 0.5, 0.6236], ["Al", "1b", 0.5, 0.5, 0], ["Ge", "1c", 0.5, 0.5, 0.5], ["Ge", "1d", 0, 0, 0.5], ["Ge", "2g", 0, 0.5, 0.8712]], "relaxed_in": "r²SCAN", "starting_structure": "a calculated one from the Alexandria database"}, "values": {"plasma_frequency_eV": 4.46, "rms_fermi_velocity_1e5_m_per_s": 10.2, "resistivity_times_mean_free_path_1e-16_ohm_m2": 28.6, "lowest_plasma_frequency_eV": 0.83, "highest_plasma_frequency_eV": 5.43, "resistivity_times_mean_free_path_along_best_axis_1e-16_ohm_m2": 19.7, "resistivity_times_mean_free_path_along_worst_axis_1e-16_ohm_m2": 337}, "ground_state": {"method": "r²SCAN", "program": "dft", "energy_above_hull_meV_per_atom": 49, "magnetic_order": "none"}, "notes_on_the_results": {"notes": ["The plasma frequency is 5.43 eV in the ab plane and 0.83 along c, with a root mean square of 4.46. On their own k-mesh, these sums have 0.18 states per eV and atom at the Fermi level.", "The resistivity times λ is 19.7 × 10⁻¹⁶ Ω m² in the ab plane and 337 along c, with a harmonic mean of 28.6."]}, "run_times": {"this_property": ["r²SCAN single point with band energies (10 atoms, 196 k-points, bands at 40 k-points): 24 s on 4 vCPUs (AMD EPYC).", "r²SCAN single point with band energies, 6 runs (10 atoms, 196 k-points): from 12 s (bands at 92 k-points) to 24 s (bands at 544 k-points) on 16 vCPUs (AMD EPYC), summing to 2.0 min.", "BoltzTraP2, band interpolation and Boltzmann transport, 4 runs (10 atoms, 5 bands): from 5 s (228 irreducible k-points) to 7 s (544 irreducible k-points) on 4 vCPUs (AMD EPYC), summing to 25 s.", "Together these used 35 vCPU-minutes."]}}